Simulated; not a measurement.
{"formula": "Y2Cu5Zn5", "space_group": "Pmmm", "property": "Bader charges", "method": {"name": "r²SCAN, with Bader's analysis of the density", "program": "our DFT code", "known_error": "In our tests on over 100 crystals, our DFT code's and VASP's mean charges of an element differed by 0.01 e in the median, and by about 0.3 e at most, in perchlorates, where our DFT code's match a calculation with all the electrons."}, "notes": ["Sites are numbered by element in the order of the structure's list, and are given only where an element's atoms differ by 0.05 e or more.", "A Bader charge is not an oxidation state: in a salt it's usually smaller, and in an alloy it also counts how the atoms share the space.", "Our own script averages the atoms' charges, and gives any maximum of the density on a bond between two like atoms of a non-metal or metalloid to those atoms.", "Electrons between the atoms, as in an electride, count as an atom's unless the density has a maximum there."], "structure": {"cell": {"a": 4.055, "b": 5.134, "c": 8.947}, "sites": [["Y", "1a", 0, 0, 0], ["Y", "1g", 0, 0.5, 0.5], ["Cu", "1d", 0.5, 0, 0.5], ["Cu", "4v", 0.5, 0.2488, 0.2516], ["Zn", "1f", 0.5, 0.5, 0], ["Zn", "2q", 0, 0, 0.333], ["Zn", "2r", 0, 0.5, 0.1726]], "relaxed_in": "r²SCAN", "starting_structure": "a calculated one from the Alexandria database"}, "values": {"mean_charges_e": {"Y": 1.68, "Cu": -0.45, "Zn": -0.23}, "charges_of_unlike_sites_e": {"Zn1": -0.28, "Zn2": -0.18, "Zn3": -0.25}, "mean_basin_volumes_Å3": {"Y": 16.0, "Cu": 15.8, "Zn": 15.1}}, "ground_state": {"method": "r²SCAN", "program": "our DFT code", "energy_above_hull_meV_per_atom": 42, "magnetic_order": "none"}, "notes_on_the_results": {"notes": ["The remaining notes are on the crystal's structure and ground state.", "Another structure of this formula, one built by analogy with a form of La₂Cu₅Zn₅, in space group Pmmm too but with its atoms arranged differently, lies 42 meV per atom below the crystal."]}, "run_times": {"this_property": ["Our DFT code, r²SCAN single point with Bader charges (12 atoms, 448 k-points): 74 s on 4 vCPUs (Intel Xeon)."]}}